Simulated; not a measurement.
{"formula": "MoCr2Rh5", "space_group": "I4/mmm", "property": "magnetocrystalline anisotropy and orbital moments", "method": {"name": "r²SCAN with spin–orbit coupling, in the projected form, by second variation, summed by tetrahedra, without the spins' canting", "program": "dft", "known_error": "On 20 ferromagnetic metals in our tests, given their measured structures and orders, it had the measured easy direction for 16 and the anisotropy constant within a factor of two for 10, but another order can reverse its sign. r²SCAN has no unique form for spins that can tilt. On 60 random magnets with small cells, in the DFT code but with smearing, older PAW data and coarser k-meshes, the spin–orbit part in its multicollinear form, which we trust less, differed from the projected form's by a median of 21%, and had the other sign for 6."}, "notes": ["The anisotropy is for 0 K, and includes the dipolar energy. We haven't tested the orbital moments against measurements.", "The remaining notes are on the crystal's structure and ground state.", "r²SCAN puts the magnetic metals Cr, Fe and Co too low in energy beside many of their compounds, so one that has been made can seem unstable, most of all where that element is among its competing phases.", "r²SCAN can give a metal moments that are too large, or that the real one lacks, and can choose the wrong order."], "caution": "Some of these results are doubtful; see the notes after them.", "values": {"anisotropy_constant_MJ_per_m3": 0.015, "anisotropy_energy_meV_per_magnetic_atom": 0.0053, "easy_axis": "c", "direction_is_clear_of_the_k_point_error": false, "orbital_moments_μB": {"spins along c": {"Cr": -0.004}, "spins along a": {"Cr": 0.005}}}, "structure": {"cell": {"a": 5.42, "c": 7.509}, "sites": [["Mo", "2a", 0, 0, 0], ["Cr", "4c", 0, 0.5, 0], ["Rh", "2b", 0, 0, 0.5], ["Rh", "8f", 0.25, 0.25, 0.25]], "relaxed_in": "r²SCAN", "starting_structure": "a calculated one from the Alexandria database"}, "ground_state": {"method": "r²SCAN", "program": "dft", "energy_above_hull_meV_per_atom": 100, "magnetic_order": "antiferromagnetic"}, "notes_on_the_results": {"notes": ["In the calculated order, spins are opposed in all of the Cr–Cr pairs at 3.75 Å and in all at 3.83 Å. The real crystal's pattern can be another.", "Spin–orbit coupling is added to the collinear state by second variation. In r²SCAN the spin moments within atomic spheres are Cr ±2.70 μB.", "The easy axis comes out as c. Spins at right angles to it, along a, cost 0.0053 meV per magnetic atom more, so K = 0.015 MJ/m³, to within about 0.068 from the k-points and how they are summed. K is too near its error, so which direction is easier isn't settled.", "In meV per magnetic atom, the energy along a less that along c is made of −0.0068 from spin–orbit coupling in second variation with smearing, +0.0122 from removing the smearing and −0.0001 from the dipolar fields between the atoms (without a sample's shape). Half the change in each element's spin–orbit energy is Mo +0.0402, Cr +0.0059, Rh −0.0444. That splits what two elements cause together equally between them, and would add up to the first part if second order were exact. The shares leave out what removing the smearing adds, so they are at best a rough guide to which element causes the anisotropy.", "Orbital moments are means over a site's atoms, projected on orthogonalised (Löwdin) atomic orbitals, in second variation, and positive where parallel to the atom's spin.", "The elements' parts nearly cancel, so second variation may be far off a self-consistent result.", "The dipolar part is summed over the spin density of the run without spin–orbit coupling. It leaves out each atom's field on itself, taking an atom to be all the points that lie nearest to it. With touching spheres as the atoms, it would be +0.0003 meV per magnetic atom, in place of −0.0001.", "In its projected form, r²SCAN sees the spin density only along the direction that is being tested, so a tilt of the spins away from that direction has no exchange field. Symmetry lets the spins cant when they lie along some of these directions. The projected form leaves out the energy of that canting, which can exceed the whole anisotropy, and reverse its sign.", "By the DFT code's own check, second variation's spin–orbit part may be off even in sign, through terms of higher order in the coupling or too coarse a k-mesh.", "The finest k-mesh has 2,744 points. The directions' energies are summed on it by tetrahedra, which have no smearing but converge more slowly with the k-mesh. The density, the spin and orbital moments and the elements' shares have a Gaussian smearing of 0.1 eV. The PAW data and the cutoff, of 528 eV, are the defaults of the DFT code."]}, "run_times": {"this_property": ["r²SCAN single point (8 atoms, 7×7×7 k-mesh, spin-polarised): 21 s on 4 vCPUs (Intel Xeon).", "NumPy and SciPy, dipolar sum over the spin density: 3 s on 4 vCPUs (Intel Xeon).", "r²SCAN single point with force-theorem magnetic anisotropy, continued from the converged state (8 atoms, 7×7×7 k-mesh, 14×14×14 k-mesh for the non-self-consistent bands, spin-polarised): 3.3 min on 4 vCPUs (Intel Xeon).", "Together these used 15 vCPU-minutes."]}}